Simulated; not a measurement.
{"formula": "Ba3YFe2O9", "space_group": "P3m1", "property": "electronic permittivity and Born charges", "method": {"name": "HSE06 perturbation theory, with the ions held, on the structure from r²SCAN+U (U = 2.5 eV on Fe), in its magnetic order", "program": "dft", "known_error": "In our tests of HSE06 on 15 magnetic insulators, beside four in which it gave no value or didn't finish, the electronic permittivity was typically 6% from the measured one, and no crystal's mean error was much over 10%, except in two compounds of Eu, whose values were 20 and 51% too high."}, "notes": ["The indices and the reflectance, at normal incidence, hold well below the gap and above the vibrations, and the polarisability is by Clausius and Mossotti's relation. A single permittivity is a mean over directions, and the single index and the reflectance follow from the mean electronic permittivity. The principal indices are listed lowest first, and the birefringence is their spread.", "Tensors have x along a and y in the plane of a and b, and a Born tensor is that of the atom at its site's listed position, with a row for each direction of the field. An element's sites are numbered in the structure's order.", "The structure's stability wasn't tested in HSE06.", "The remaining notes are on the crystal's structure and ground state.", "In our tests on oxides, the gap in r²SCAN with a U missed measured ones by 0.5 eV on average, and was about as often too wide as too narrow.", "r²SCAN+U can choose the wrong magnetic order, or give one to a crystal that really has none."], "caution": "Some of these results are doubtful; see the notes after them.", "values": {"electronic_permittivity": 5.63, "refractive_index": 2.37, "principal_refractive_indices": [2.313, 2.313, 2.486], "birefringence": 0.173, "reflectance_below_the_gap": 0.166, "electronic_polarisability_Å3_per_formula_unit": 30.5, "electronic_permittivity_tensor": [[5.35, 0, 0], [0, 5.35, 0], [0, 0, 6.18]], "born_charges_e": [{"site": "Ba1", "mean": 2.79, "tensor": [[2.86, 0, 0], [0, 2.86, 0], [0, 0, 2.66]]}, {"site": "Ba2", "mean": 2.52, "tensor": [[3.1, 0, 0], [0, 3.1, 0], [0, 0, 1.35]]}, {"site": "Ba3", "mean": 2.84, "tensor": [[2.98, 0, 0], [0, 2.98, 0], [0, 0, 2.55]]}, {"site": "Ba4", "mean": 3.15, "tensor": [[3.09, 0, 0], [0, 3.09, 0], [0, 0, 3.26]]}, {"site": "Ba5", "mean": 2.98, "tensor": [[2.87, 0, 0], [0, 2.87, 0], [0, 0, 3.19]]}, {"site": "Ba6", "mean": 2.85, "tensor": [[2.97, 0, 0], [0, 2.97, 0], [0, 0, 2.6]]}, {"site": "Y1", "mean": 5.85, "tensor": [[5.68, 0, 0], [0, 5.68, 0], [0, 0, 6.2]]}, {"site": "Y2", "mean": 4.89, "tensor": [[4.9, 0, 0], [0, 4.9, 0], [0, 0, 4.88]]}, {"site": "Fe1", "mean": 3.91, "tensor": [[3.18, 0, 0], [0, 3.18, 0], [0, 0, 5.39]]}, {"site": "Fe2", "mean": 3.59, "tensor": [[3.07, 0, 0], [0, 3.07, 0], [0, 0, 4.64]]}, {"site": "Fe3", "mean": 4.42, "tensor": [[3.96, 0, 0], [0, 3.96, 0], [0, 0, 5.34]]}, {"site": "Fe4", "mean": 3.63, "tensor": [[2.83, 0, 0], [0, 2.83, 0], [0, 0, 5.23]]}, {"site": "O1", "mean": -2.59, "tensor": [[-3.05, 0.93, -1.21], [0.93, -1.97, 0.7], [-1.73, 1.0, -2.76]]}, {"site": "O2", "mean": -2.09, "tensor": [[-2.65, 0.75, 0.95], [0.75, -1.78, -0.55], [0.94, -0.54, -1.85]]}, {"site": "O3", "mean": -1.92, "tensor": [[-2.01, 0.57, 0.22], [0.57, -1.35, -0.12], [0.21, -0.12, -2.39]]}, {"site": "O4", "mean": -2.17, "tensor": [[-2.24, 0.51, -0.41], [0.51, -1.65, 0.24], [-0.37, 0.21, -2.64]]}, {"site": "O5", "mean": -2.9, "tensor": [[-3.37, 1.0, -1.37], [1.0, -2.21, 0.79], [-1.62, 0.94, -3.12]]}, {"site": "O6", "mean": -2.8, "tensor": [[-3.08, 0.65, 0.89], [0.65, -2.32, -0.51], [0.82, -0.48, -2.99]]}]}, "structure": {"cell": {"a": 5.823, "c": 14.363}, "sites": [["Ba", "1a", 0, 0, 0], ["Ba", "1a", 0, 0, 0.4993], ["Ba", "1b", "1/3", "2/3", 0.1521], ["Ba", "1b", "1/3", "2/3", 0.8541], ["Ba", "1c", "2/3", "1/3", 0.3392], ["Ba", "1c", "2/3", "1/3", 0.6631], ["Y", "1a", 0, 0, 0.2484], ["Y", "1a", 0, 0, 0.7503], ["Fe", "1b", "1/3", "2/3", 0.4088], ["Fe", "1b", "1/3", "2/3", 0.5896], ["Fe", "1c", "2/3", "1/3", 0.0915], ["Fe", "1c", "2/3", "1/3", 0.9061], ["O", "3d", 0.1799, 0.8201, 0.3427], ["O", "3d", 0.1803, 0.8197, 0.6552], ["O", "3d", 0.4757, 0.5243, 0.4979], ["O", "3d", 0.52, 0.48, 0.0117], ["O", "3d", 0.8195, 0.1805, 0.1662], ["O", "3d", 0.8279, 0.1721, 0.8368]], "relaxed_in": "r²SCAN+U (U = 2.5 eV on Fe)", "starting_structure": "a guess, made by putting other elements into another crystal's structure, and relaxing or resizing it with learned potentials"}, "ground_state": {"method": "r²SCAN+U", "program": "dft", "energy_above_hull_meV_per_atom": 8, "magnetic_order": "ferrimagnetic", "kind_of_order_is_decided_in_this_method": false}, "notes_on_the_results": {"notes": ["For one entry of the Born tensor of the site Y2, r²SCAN+U gives 2.09 e and HSE06 gives 4.88 e. So large a difference is rare in our runs, and either calculation's Born charges may be far off, as may any figure that rests on them.", "Where the gap without exact exchange is narrow or closed, as it is here, HSE06's electronic permittivity can be far off.", "The remaining notes are on the crystal's structure and ground state.", "The crystal's relaxation began in space group P6_3/mmc with 30 atoms in the primitive cell, and didn't keep that symmetry.", "Another structure of this formula, one built by analogy with a form of Ba₃YRu₂O₉, in space group Cmc2_1, lies 6 meV per atom below the crystal.", "The magnetic order is undecided, since the states that were compared may fill their orbitals differently.", "Against the structure on which the magnetic orders were first compared, the lowest one's relaxation shifts atoms by up to 0.15 Å."]}, "run_times": {"this_property": ["HSE06 single point (30 atoms, 36 k-points, spin-polarised): 2.3 min on 16 vCPUs (AMD EPYC).", "HSE06 DFPT permittivity and Born charges with their ground state (30 atoms, 36 k-points, further k-points of its own for the field's response, spin-polarised): 18 min on 32 vCPUs (AMD EPYC).", "Together these used 10 vCPU-hours."]}}